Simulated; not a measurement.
{"formula": "Ge2W9O27", "space_group": "Cm", "property": "magnetic moments under pressure", "method": {"name": "r²SCAN+U (U = 3 eV on W), from cells of slightly less and more volume with the shape and atoms relaxed, at 0 K", "program": "dft", "known_error": "In our tests of r²SCAN on three strongly magnetic metals, the net moment's fall with pressure was within 12% of the measured one in two of them, but three times too small in YFe₂, and in 29 crystals whose d ln m/d ln V was 1 or more, another meta-GGA found no magnetic order in half, and typically differed by a factor of two in the rest."}, "notes": ["The values leave out spin–orbit coupling.", "The remaining notes are on the crystal's structure and ground state.", "The magnetic orders were compared without spin–orbit coupling, which is strong on W, and can change which is lowest.", "r²SCAN+U can choose the wrong magnetic order, or give one to a crystal that really has none.", "A U can give moments to a compound with one d electron that really has none, as it does the metal SrVO₃, and VO₂, whose ions really pair."], "caution": "Some of these results are doubtful; see the notes after them.", "values": {"log_moment_slope_with_log_volume": null, "hydrostatic_bulk_modulus_GPa": null}, "structure": {"cell": {"a": 7.523, "b": 12.853, "c": 11.351, "beta": 90}, "sites": [["Ge", "2a", 0, 0, 0], ["Ge", "2a", 0.2133, 0, 0.2858], ["W", "2a", 0.5964, 0, 0.6249], ["W", "2a", 0.6061, 0, 0.9569], ["W", "2a", 0.6165, 0, 0.2925], ["W", "4b", 0.3498, 0.2405, 0.9592], ["W", "4b", 0.3707, 0.2584, 0.2936], ["W", "4b", 0.3815, 0.2609, 0.6267], ["O", "2a", 0.6029, 0, 0.4558], ["O", "2a", 0.606, 0, 0.1257], ["O", "2a", 0.617, 0, 0.7954], ["O", "4b", 0.1105, 0.2203, 0.9606], ["O", "4b", 0.1124, 0.2204, 0.2922], ["O", "4b", 0.1163, 0.2122, 0.6268], ["O", "4b", 0.2899, 0.3946, 0.6228], ["O", "4b", 0.3007, 0.3943, 0.291], ["O", "4b", 0.3262, 0.403, 0.9665], ["O", "4b", 0.3614, 0.256, 0.7947], ["O", "4b", 0.3636, 0.2492, 0.126], ["O", "4b", 0.3665, 0.25, 0.4586], ["O", "4b", 0.3947, 0.0973, 0.2906], ["O", "4b", 0.4199, 0.1054, 0.9574], ["O", "4b", 0.4366, 0.109, 0.6292]], "relaxed_in": "r²SCAN+U (U = 3 eV on W)", "starting_structure": "a calculated one from the Materials Project"}, "ground_state": {"method": "r²SCAN+U", "program": "dft", "energy_above_hull_meV_per_atom": 55, "magnetic_order": "ferrimagnetic", "kind_of_order_is_decided_in_this_method": false}, "notes_on_the_results": {"notes": ["Under pressure the cell's shape doesn't follow smoothly, so the numbers that follow may be far off, and don't count as results. With 2% less and more volume (steps of 0.02 in ln V), and the shape and atoms relaxed, in the same magnetic order, the pressure changes by +2.96 and −2.88 GPa, which is a bulk modulus of 146 GPa. Each 1% of volume changes a by 0.32%, b by 0.45% and c by 0.22%, and the angles too. The integral of the spin density's size, which is 0.07 μB per atom, changes by −1.04% when squeezed and by +0.31% when stretched. Those make no single slope, as where the spin state changes. The squeezed side alone gives a d ln m/d ln V of 0.52 and the stretched side 0.16, and neither counts as a result.", "Its elastic constants didn't settle whether the structure is mechanically stable, and these results are for it with its symmetry kept.", "The remaining notes are on the crystal's structure and ground state.", "The crystal's relaxation began in space group C2/m with 38 atoms in the primitive cell, and didn't keep that symmetry.", "The magnetic order is undecided, since the lowest states are too close to rank with confidence.", "The ground state's Fermi level lies about 0.7 eV above a gap of about 0.3 eV, with 2 electrons between them for every 38 atoms.", "The crystal comes out as a metal with its U, which suits insulators: a U favours moments, and an order of charges or orbitals that would open a gap can be missed."]}, "run_times": {"this_property": ["r²SCAN+U relaxation in a fixed cell, 9 runs (38 atoms, 180 k-points, spin-polarised): from 14 min (6 steps) to 34 min (11 steps) on 16 vCPUs (Intel Xeon), summing to 3.4 h."]}}